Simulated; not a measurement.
{"formula": "K4HgPu3O12", "space_group": "P-1", "property": "altermagnetism and spin splitting", "method": {"name": "r²SCAN+U (U = 1 eV on Pu)", "program": "dft", "known_error": "Its classing of a given order agreed with a second analysis for all 137 antiferromagnets in our tests, so it is as sure as the calculated order and structure."}, "notes": ["The values leave out spin–orbit coupling.", "The remaining notes are on the crystal's structure and ground state.", "The moments on plutonium are the spins alone, without the orbital moment, which opposes the spin and is usually as large or larger. The real moments on plutonium, and their order, may be quite different, or they may vanish.", "An order of f orbitals can distort a crystal far more here than it really does.", "With spin–orbit coupling a gap in r²SCAN+U is usually too narrow, so it needn't be nearer the real one than the gap without.", "r²SCAN+U can choose the wrong magnetic order, or give one to a crystal that really has none."], "caution": "The crystal's structure or ground state is in some doubt; see the notes after the results.", "structure": {"cell": {"a": 7.375, "b": 7.386, "c": 7.389, "alpha": 109.15, "beta": 110.15, "gamma": 109.05}, "sites": [["K", "1a", 0, 0, 0], ["K", "1e", 0.5, 0.5, 0], ["K", "1f", 0.5, 0, 0.5], ["K", "1g", 0, 0.5, 0.5], ["Hg", "1b", 0, 0, 0.5], ["Pu", "1c", 0, 0.5, 0], ["Pu", "1d", 0.5, 0, 0], ["Pu", "1h", 0.5, 0.5, 0.5], ["O", "2i", 0.0034, 0.7305, 0.2131], ["O", "2i", 0.2473, 0.4982, 0.2595], ["O", "2i", 0.2563, 0.74, 0.9969], ["O", "2i", 0.2592, 0.9887, 0.7592], ["O", "2i", 0.289, 0.288, 0.5176], ["O", "2i", 0.4858, 0.2316, 0.237]], "relaxed_in": "r²SCAN+U (U = 1 eV on Pu)", "starting_structure": "a calculated one from the Alexandria database"}, "values": {"is_altermagnet": false, "largest_spin_moment_within_a_sphere_μB": 2.13}, "ground_state": {"method": "r²SCAN+U", "program": "dft", "energy_above_hull_meV_per_atom": 43, "magnetic_order": "antiferromagnetic"}, "notes_on_the_results": {"notes": ["In the calculated order, spins are opposed in all of the Pu1–Pu3 pairs at 4.23 Å and in none of the Pu2–Pu3 pairs at 4.28 Å. An element's sites are numbered as they come in the structure. The real crystal's pattern can be another.", "It isn't an altermagnet, since a translation takes one spin's atoms to the other's, which makes the two spins' bands the same at every k-point. None of the orders that were searched is one.", "The remaining notes are on the crystal's structure and ground state.", "The crystal's relaxation began in space group Im-3m with 20 atoms in the primitive cell, and didn't keep that symmetry.", "The ground state's band edges weren't searched for again with spin–orbit coupling, so its gap with that may be too wide."]}}